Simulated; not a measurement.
{"formula": "Li2PmNpO6", "space_group": "R-3", "property": "effective masses", "method": {"name": "r²SCAN without spin–orbit coupling or phonons, as the bare bands' conductivity masses, averaged over each edge's carriers at 300 K", "program": "Our DFT code and BoltzTraP2 26.3.1"}, "notes": ["A carrier's mass is the harmonic mean over directions.", "The distance to the next band is the least at one k-point, among the states within 0.1 eV of the edge.", "Real 4f levels, which are left out, can lie within the gap, and then take the place of a band edge.", "Values are capped at 50 mₑ. A heavier mass is only rough, and the interpolation's noise can make it far too light.", "In reality an actinide's 5f bands are much changed by spin–orbit coupling and by correlation, which are left out, so the figures for any edge that is made of them are only a rough guide.", "Coordinates of k are in the reciprocal axes of the conventional cell.", "The remaining notes are on the crystal's structure and ground state.", "Pm is calculated as trivalent, with its 4f electrons held in the core, so their moment and levels are left out. Its PAW file is pslibrary's, regenerated with an added f projector that was set by agreement with VASP.", "Where empty 5f levels set the gap, that in r²SCAN can be far narrower than a hybrid functional's, and we haven't tested it against measurement.", "With spin–orbit coupling a gap in r²SCAN is usually too narrow, so it needn't be nearer the real one than the gap without.", "The ground state's values with spin–orbit coupling are our DFT code's without it, plus the changes that VASP finds in r²SCAN, since our DFT code can't add it with our PAW files that hold 4f electrons in the core."], "caution": "Some of these results are doubtful; see the notes after them.", "values": {"electron_mass_mₑ": "over 50", "electron_masses_by_direction_mₑ": {"in the ab plane": "over 50", "along c": "over 50"}, "electron_density_of_states_mass_mₑ": "over 50", "conduction_bottom_at": "zone-boundary point k = (0, 0.5, 1)", "distance_to_the_next_conduction_band_eV": 0.82, "hole_mass_mₑ": 3.3, "hole_masses_by_direction_mₑ": {"in the ab plane": 3.0, "along c": 4.0}, "hole_density_of_states_mass_mₑ": 12, "effective_density_of_valence_states_at_300_K_per_cm3": 1e+21, "valence_top_at": "zone-boundary point k = (0, 0.5, 1)", "distance_to_the_next_valence_band_eV": 0.01}, "structure": {"cell": {"a": 5.326, "c": 15.973}, "sites": [["Li", "6c", 0, 0, 0.2], ["Pm", "3a", 0, 0, 0], ["Np", "3b", 0, 0, 0.5], ["O", "18f", 0.0133, 0.3591, 0.2366]], "relaxed_in": "r²SCAN", "starting_structure": "a calculated one from the Alexandria database"}, "ground_state": {"method": "r²SCAN", "program": "our DFT code", "energy_above_hull_meV_per_atom": 60, "magnetic_order_without_4f_moments": "none"}, "notes_on_the_results": {"notes": ["Electrons, whose edge lies at the zone-boundary point k = (0, 0.5, 1): 1500 mₑ in the ab plane and 40000 along c, with a harmonic mean of 2100. Their density-of-states mass, with all bands and valleys, is 65 mₑ. At the edge's own wavevector, the next band lies 0.99 eV higher. Among the states within 0.1 eV of the edge, that vertical distance falls to about 0.82 eV.", "The gap of these bands, 1.42 eV, is well under HSE06's with spin–orbit coupling, 2.83, so their edges may be other states than the real ones, or have other shapes.", "The remaining notes are on the crystal's structure and ground state.", "The ground state's band edges weren't searched for again with spin–orbit coupling, so its gap with that may be too wide."], "on_the_method": {"known_error": "We have no test on bands as narrow as its electrons' and holes', whose masses depend strongly on the functional, and whose real carriers often hop as small polarons."}}, "run_times": {"this_property": ["Our DFT code, r²SCAN single point with band energies, 2 runs (10 atoms, 81 k-points): 10 s (bands at 74 k-points) and 10 s (bands at 1 k-point) on 4 vCPUs (Intel Xeon).", "Our DFT code, r²SCAN single point with band energies, 4 runs (10 atoms, 81 k-points): from 7 s (bands at 267 k-points) to 10 s (bands at 299 k-points) on 16 vCPUs (Intel Xeon), summing to 33 s.", "BoltzTraP2, band interpolation and Boltzmann transport (10 atoms, 4 bands, 604 irreducible k-points): 10 s on 4 vCPUs (AMD EPYC).", "Together these used 11 vCPU-minutes."]}}